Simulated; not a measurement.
{"formula": "TlMn3(CO3)4", "space_group": "R32", "property": "orbital make-up of the electronic states", "method": {"name": "r²SCAN+U (U = 1.7 eV on Mn), with Löwdin's projections of the states", "program": "our DFT code", "known_error": "In our tests on eleven compounds of Cr to Ni, VASP's U, which acts on other orbitals than our DFT code's, gave the d states 1 to 9 points more of the valence edge, in one made the lowest empty state another band's, and moved the d states' centre up by up to 0.4 eV and the anion's p down by up to 0.6 in the five where those were compared, while another choice of orbitals often changes a share by 10 to 60% of itself."}, "notes": ["Our DFT code projects the states on free atoms' orbitals, made orthogonal by Löwdin's method, and our own script averages over energy, so counts and shares are approximate.", "A shell's centre is the mean energy of the middle 80% of its filled states, over all its element's atoms, and its marks are the means around their 10% and 90% points. Its count includes its share of the bonds, so a formally empty shell has one too.", "What a shell has below the lowest energy that is counted, as in the 2s bands of N, O and F, is left out, so its count can be short.", "Energies are from the Fermi level, and states are counted down to −12 eV, or −17 for Tl 6s. A shell may have gaps between its marks, so its centre is a mean and needn't be a level. Weight in a distant band can pull a mark far out, and the centre too.", "The U lowers the filled states of the shell that it acts on and raises the empty ones, so these figures depend on its size.", "Densities of states are of both spins, and are converged to about 5%, except beside narrow peaks and in dips. Those at the Fermi level are averaged over about 0.1 eV, so beside a steep edge they take in its tail.", "The rest of the states lies in shells that aren't named, such as most elements' outer s, or in no orbital, as between the atoms. Most metals' empty p shells aren't projected on, so their neighbours' counts and shares take in part of that weight.", "These states are calculated without spin–orbit coupling, which would split Tl 6p.", "The remaining notes are on the crystal's structure and ground state.", "r²SCAN+U can choose the wrong magnetic order, or give one to a crystal that really has none."], "caution": "The crystal's structure or ground state is in some doubt; see the notes after the results.", "structure": {"cell": {"a": 9.811, "c": 8.17}, "sites": [["Tl", "3a", 0, 0, 0], ["Mn", "9d", 0.539, 0, 0], ["C", "3b", 0, 0, 0.5], ["C", "9e", 0.4594, 0, 0.5], ["O", "9e", 0.5906, 0, 0.5], ["O", "9e", 0.8687, 0, 0.5], ["O", "18f", 0.0039, 0.2076, 0.1862]], "relaxed_in": "r²SCAN+U (U = 1.7 eV on Mn)", "starting_structure": "a calculated one from the Alexandria database"}, "values": {"filled_shells": {"Tl 6s": {"electrons_per_atom": 1.5, "centre_eV": -3.35, "lower_mark_eV": -8.1, "upper_mark_eV": -0.2}, "Tl 6p": {"electrons_per_atom": 0.6, "centre_eV": -5.31, "lower_mark_eV": -9.3, "upper_mark_eV": -2.2}, "Mn 3d": {"electrons_per_atom": 5.1, "centre_eV": -2.45, "lower_mark_eV": -5.1, "upper_mark_eV": -0.5}, "C 2p": {"electrons_per_atom": 1.4, "centre_eV": -7.3, "lower_mark_eV": -8.1, "upper_mark_eV": -5.4}, "O 2p": {"electrons_per_atom": 4.8, "centre_eV": -4.52, "lower_mark_eV": -8.6, "upper_mark_eV": -1.6}}, "states_at_the_fermi_level_per_eV_per_atom": null, "mean_states_per_eV_per_atom_in_ranges_from_the_fermi_level": {"−1.5 to 0 eV": 0.27, "−0.3 to 0 eV": 0.48, "0 to 0.3 eV": 0.02, "0 to 1.5 eV": 0.033}, "shares_at_the_fermi_level_percent": {"O 2p": 52, "Mn 3d": 37, "Tl 6s": 6, "C 2p": 1, "the rest": 3}, "states_at_the_fermi_level_per_eV_per_atom_of_its_element": null}, "ground_state": {"method": "r²SCAN+U", "program": "our DFT code", "energy_above_hull_meV_per_atom": 36, "magnetic_order": "ferromagnetic"}, "notes_on_the_results": {"notes": ["No value is given for the states at the Fermi level, since the states vary too steeply with energy there for an average to describe them.", "Within 1.5 eV of the Fermi level the density of states, per eV and atom and averaged over about 0.1 eV, is highest (0.53) at −0.20 eV. It stays above half of that from −0.58 to −0.03 eV. Within 1.5 eV of the Fermi level it is lowest (0.000) at the upper end of that range.", "The remaining notes are on the crystal's structure and ground state.", "The gap depends on the magnetic order: on the k-points of the final runs in r²SCAN+U, an order with opposed spins at +5.0 meV per Mn has a gap of about 0.4 eV, where the given order has none.", "The electrons with a U may settle in several states, and this is the lowest that a search found in this cell.", "The crystal comes out as a metal with its U, which suits insulators: a U favours moments, and an order of charges or orbitals that would open a gap can be missed."]}, "run_times": {"this_property": ["Our DFT code, r²SCAN+U single point with density of states (20 atoms, 6×6×6 k-mesh, 11×11×11 k-mesh for the density of states, spin-polarised): 2.4 min on 16 vCPUs (Intel Xeon)."]}}